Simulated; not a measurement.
{"formula": "NiPtSe4", "space_group": "P2/m", "property": "magnetic moments under pressure", "method": {"name": "r²SCAN+rVV10, from cells of slightly less and more volume with the shape and atoms relaxed, at 0 K", "program": "dft", "known_error": "In our tests of r²SCAN on three strongly magnetic metals, the net moment's fall with pressure was within 12% of the measured one in two of them, but three times too small in YFe₂, and in 29 crystals whose d ln m/d ln V was 1 or more, another meta-GGA found no magnetic order in half, and typically differed by a factor of two in the rest."}, "notes": ["Its molecules, chains or layers are only weakly bound to one another, so the modulus, and any slope per GPa, is rough.", "The values leave out spin–orbit coupling."], "caution": "Some of these results are doubtful; see the notes after them.", "structure": {"cell": {"a": 5.066, "b": 3.649, "c": 6.319, "beta": 90.2}, "sites": [["Ni", "1a", 0, 0, 0], ["Pt", "1f", 0, 0.5, 0.5], ["Se", "2m", 0.2576, 0, 0.6758], ["Se", "2n", 0.2402, 0.5, 0.1562]], "relaxed_in": "r²SCAN+rVV10", "starting_structure": "a calculated one from the Alexandria database"}, "values": {"log_moment_slope_with_log_volume": null, "hydrostatic_bulk_modulus_GPa": 40.8}, "ground_state": {"method": "r²SCAN+rVV10", "program": "dft", "energy_above_hull_meV_per_atom": 19, "magnetic_order": "ferromagnetic", "kind_of_order_is_decided_in_this_method": false}, "notes_on_the_results": {"notes": ["With 2% less and more volume (steps of 0.02 in ln V), and the shape and atoms relaxed, in the same magnetic order, the pressure changes by +0.91 and −0.73 GPa, which is a bulk modulus of 40.8 GPa. Each 1% of volume changes a by 0.91%, b by 0.05% and c by 0.04%, and the angles too.", "The integral of the spin density's size, which is 0.06 μB per atom, changes by +3.38% when squeezed and by −6.48% when stretched. Those make no single slope, as where the spin state changes. The squeezed side alone gives a d ln m/d ln V of −1.69 and the stretched side −3.24, and neither counts as a result.", "The remaining notes are on the crystal's structure and ground state.", "The magnetic order is undecided, since the lowest states are too close to rank with confidence. DFT often gives a metal weak moments that the real one lacks, so this one's may not be real."]}, "run_times": {"this_property": ["r²SCAN+rVV10 relaxation in a fixed cell, 9 runs (6 atoms, 720 k-points, spin-polarised): from 20 s (2 steps) to 59 s (4 steps) on 16 vCPUs (AMD EPYC), summing to 5.6 min."]}}